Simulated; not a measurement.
{"formula": "Ti3MoRh2", "space_group": "P4/mmm", "property": "plasma frequency and Fermi velocity", "method": {"name": "r²SCAN", "program": "The DFT code and BoltzTraP2 26.3.1", "known_error": "In our tests on 28 metals, its plasma frequencies missed the measured ones by 13% in the median and were mostly too high, most of all in the magnets Fe and FeSn, at 1.7 and 2.6 times the measured."}, "notes": ["BoltzTraP2 interpolated the bands from 528 irreducible k-points. The sums over the Fermi surface are at 300 K, without spin–orbit coupling. The plasma frequency is Drude's, unscreened. All electrons are taken to have one mean free path λ, which isn't calculated. Correlations that make electrons heavier are left out."], "caution": "The crystal's structure or ground state is in some doubt; see the notes after the results.", "values": {"plasma_frequency_eV": 3.7, "rms_fermi_velocity_1e5_m_per_s": 3.57, "resistivity_times_mean_free_path_1e-16_ohm_m2": 13.9, "lowest_plasma_frequency_eV": 3.09, "highest_plasma_frequency_eV": 3.97, "resistivity_times_mean_free_path_along_best_axis_1e-16_ohm_m2": 11.9, "resistivity_times_mean_free_path_along_worst_axis_1e-16_ohm_m2": 20.9}, "structure": {"cell": {"a": 3.118, "c": 9.28}, "sites": [["Ti", "1a", 0, 0, 0], ["Ti", "2g", 0, 0, 0.3374], ["Mo", "1d", 0.5, 0.5, 0.5], ["Rh", "2h", 0.5, 0.5, 0.1595]], "relaxed_in": "r²SCAN", "starting_structure": "a calculated one from the Open Quantum Materials Database"}, "ground_state": {"method": "r²SCAN", "program": "dft", "energy_above_hull_meV_per_atom": 47, "magnetic_order": "none"}, "notes_on_the_results": {"notes": ["The plasma frequency is 3.97 eV in the ab plane and 3.09 along c, with a root mean square of 3.70. On their own k-mesh, these sums have 0.62 states per eV and atom at the Fermi level.", "The resistivity times λ is 11.9 × 10⁻¹⁶ Ω m² in the ab plane and 20.9 along c, with a harmonic mean of 13.9.", "The remaining notes are on the crystal's structure and ground state.", "Another structure of this formula, one built by analogy with a form of Hf₃MoRh₂, in space group P-3m1, lies 47 meV per atom below the crystal."]}, "run_times": {"this_property": ["r²SCAN single point with band energies, 4 runs (6 atoms, 486 k-points): from 13 s (bands at 98 k-points) to 25 s (bands at 320 k-points) on 4 vCPUs (AMD EPYC), summing to 72 s.", "r²SCAN single point with band energies (6 atoms, 486 k-points, bands at 528 k-points): 11 s on 16 vCPUs (AMD EPYC).", "BoltzTraP2, band interpolation and Boltzmann transport, 3 runs (6 atoms, 7 bands): from 3 s (98 irreducible k-points) to 6 s (528 irreducible k-points) on 4 vCPUs (AMD EPYC), summing to 12 s.", "Together these used 8.5 vCPU-minutes."]}}